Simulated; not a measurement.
{"formula": "La2Pt4Zn3Ge", "space_group": "P-4m2", "property": "electric field gradients and quadrupole couplings", "method": {"name": "r²SCAN", "program": "dft", "known_error": "These runs use's own PAW data, which differ from the ground state's."}, "notes": ["The gradients are for atoms at rest. Vzz is the tensor's principal value of largest size. A coupling is the size of eQVzz/h, for the isotope's tabulated quadrupole moment Q (Stone, IAEA, INDC(NDS)-0833, 2021). A site's number counts its element's sites in the structure's order.", "Spin–orbit coupling is left out, which can move the gradients at and beside Pt. In our tests it moved some heavy elements' by next to nothing, and Bi's in Bi₂Se₃ by over half."], "caution": "Some of these results are doubtful; see the notes after them.", "structure": {"cell": {"a": 4.48, "c": 9.687}, "sites": [["La", "2g", 0, 0.5, 0.2406], ["Pt", "1a", 0, 0, 0], ["Pt", "1b", 0.5, 0.5, 0], ["Pt", "2g", 0, 0.5, 0.6191], ["Zn", "1c", 0.5, 0.5, 0.5], ["Zn", "2g", 0, 0.5, 0.8757], ["Ge", "1d", 0, 0, 0.5]], "relaxed_in": "r²SCAN", "starting_structure": "a calculated one from the Alexandria database"}, "values": {"sites": {"La": {"Vzz_1e21_V_per_m2": 2.23, "asymmetry": 0.23, "isotope": "139La", "quadrupole_coupling_size_MHz": 11.1, "highest_NQR_line_MHz": 2.36}, "Pt1": {"Vzz_1e21_V_per_m2": 25.6, "asymmetry": 0.0, "Vzz_axis": "along c"}, "Pt2": {"Vzz_1e21_V_per_m2": 26.8, "asymmetry": 0.0, "Vzz_axis": "along c"}, "Pt3": {"Vzz_1e21_V_per_m2": 17.9, "asymmetry": 0.64, "Vzz_axis": "at right angles to c"}, "Zn1": {"Vzz_1e21_V_per_m2": 3.13, "asymmetry": 0.0, "isotope": "67Zn", "quadrupole_coupling_size_MHz": 9.23, "highest_NQR_line_MHz": 2.77}, "Zn2": {"Vzz_1e21_V_per_m2": -3.64, "asymmetry": 0.17, "isotope": "67Zn", "quadrupole_coupling_size_MHz": 10.7, "highest_NQR_line_MHz": 3.2}, "Ge": {"Vzz_1e21_V_per_m2": -0.72, "asymmetry": 0.0, "isotope": "73Ge", "quadrupole_coupling_size_MHz": 3.41, "highest_NQR_line_MHz": 0.568}}}, "ground_state": {"method": "r²SCAN", "program": "dft", "energy_above_hull_meV_per_atom": 40, "magnetic_order": "none"}, "notes_on_the_results": {"notes": ["By Löwdin's projections in the DFT code, Pt1's d orbitals hold 9.24 electrons, and dxy + dx²−y² − (dxz + dyz)/2 − dz² is −0.03, with z along the axis of Vzz; Pt2's d orbitals hold 9.24 electrons, and dxy + dx²−y² − (dxz + dyz)/2 − dz² is −0.01, with z along the axis of Vzz; Pt3's d orbitals hold 9.15 electrons, and dxy + dx²−y² − (dxz + dyz)/2 − dz² is −0.04, with z along the axis of Vzz. These counts move charge from anions to cations, so they compare only between sites with like neighbours, and to about 0.03 electron. A positive imbalance makes Vzz more positive, but uneven p orbitals, which aren't counted, often outweigh it.", "The gradient at Pt1, Pt2 and Pt3 is what is left of large parts that cancel.", "At La, Zn1, Zn2 and Ge, a coarser mesh of k-points may change the gradient by up to a quarter, or by 0.04 × 10²¹ V/m² where it is small.", "We haven't compared a gradient at Pt1, Pt2 and Pt3 with measurement, so the known error doesn't cover it."]}, "run_times": {"this_property": ["r²SCAN single point with electric field gradients (10 atoms, 1,944 k-points): 4.0 min on 4 vCPUs (Intel Xeon).", "r²SCAN single point with electric field gradients on a coarser k-mesh as a check (10 atoms, 968 k-points): 69 s on 4 vCPUs (Intel Xeon).", "r²SCAN single point (10 atoms, 486 k-points): 52 s on 4 vCPUs (AMD EPYC).", "Together these used 24 vCPU-minutes."]}}